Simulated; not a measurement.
{"material": "amorphous SiO₂/largely crystalline HfO₂ with an oxide layer of 75% Ti and 25% Te", "family": "dipole layers between amorphous silica and largely crystalline hafnia", "design": {"dopant": "Ti", "codopant": "Te", "share": 25}, "added_cations_1e14_per_cm2": {"Te": 1.81, "Ti": 5.44}, "method": "Learned potentials made this structure. NEP89 quenched the two films, and PET-MAD relaxed them, and then, with every mass set to 25 u, melted the middle of the stack at 5000 K, held it at 3200 K for 4.5 ps, cooled it to 1400 K in 9 ps and then to 100 K, and relaxed it. r²SCAN at 500 eV (PAW, Γ point, dipole correction) then relaxed it for up to 12 steps, towards 0.12 eV/Å. Atoms tagged 0 stayed where the potentials put them, and those tagged 2 moved as one body. The undoped stacks' and crystalline oxides' values were calculated beforehand in the DFT code, with the same PAW files. A threshold shift is the vacuum step of a blank, which is the same stack with a layer of HfO₂, less this stack's.", "check_against_measurements": "This method missed its check: for six elements, differences between mean shifts were 0.32 V off, where 0.25 was allowed and predicting no change gives 0.44. That supports a large change's direction, and not its size. The other quantities are unchecked. No measured shift was compared for Te. Measured with Ti alone, in other stacks: about +0.25 V for 1 nm of its oxide (Maeng et al., Applied Physics Letters 96, 082905, 2010).", "limits": "There is no silicon channel, gate metal or fixed charge, and the layer was put at the interface by hand. The potentials have no explicit long-range electrostatics. PET-MAD's energies favour large dipoles more than r²SCAN's do, so it probably exaggerates differences between layers. The slab's free faces can set its gap. The melt's height is fixed by an assumed volume for each oxide, which the added thickness mostly repeats.", "note": "This is one small glass. Its step scatters from glass to glass by 0.6 to 1.2 V, depending on the layer, so only the mean of many is a prediction. A state's shares are as the DFT code divides it among the atoms, and another division would give other shares.", "zero_of_the_shifts": "The blank only adds HfO₂ to HfO₂, which should shift nothing, yet its vacuum step lies 0.26 ± 0.05 V from that of the stack with no layer, for an unknown cause. So the zero of these shifts is unsure by about that much, and those from the blank were mostly more negative than the measured ones.", "threshold_shift_of_all_cells_V": {"mean": -0.373, "standard_error": 0.063, "cells": 126, "mean_from_the_stack_with_no_layer": -0.104}, "r2SCAN": {"vacuum_step_hafnia_less_silica_eV": -1.774, "slab_gap_eV": 2.42, "highest_filled_state_shares": {"O": 0.76, "Si": 0.03, "Hf": 0.0, "Ti": 0.01, "Te": 0.2}, "lowest_empty_state_shares": {"O": 0.2, "Si": 0.0, "Hf": 0.04, "Ti": 0.75, "Te": 0.01}, "threshold_shift_V": -0.611, "largest_force_left_eV_per_angstrom": 0.084, "dopants": {"Te": {"effective_coordination_number": 3.39, "oxygen_bond_angstrom": 1.933, "share_of_its_oxygens_on_Si": 0.5, "share_of_its_oxygens_on_Hf": 0.38}, "Ti": {"effective_coordination_number": 4.48, "oxygen_bond_angstrom": 1.889, "share_of_its_oxygens_on_Si": 0.23, "share_of_its_oxygens_on_Hf": 0.68}}, "Si_O_Si_bridges": 42, "oxygens_on_one_Si": 12, "O_O_bonds": 0}, "structure_from_the_learned_potentials": {"cell_angstrom": [10.5, 10.5, 29.0], "elements": "O Si Si Si O O O Si O O O Si Si O Si O Si Si Si O Si O O Si O O O Si Si O O O O O Si O O Si O O Si O O O O Si O O Si O O O O Si O Si O O O Si Si O O Si O O O O O O O O Hf O O Hf O O O O Hf O O Hf Hf O Hf O O O Hf O Hf O O O O O Hf O Hf O O O Hf O O Hf O O Hf Hf O O Hf O O O O Hf Hf O O O O Hf O Hf O O Hf O O O Hf O O O Hf O Hf O O Hf O O O O Ti Te O O Ti Ti O Ti O O O Te O Ti O O O O O Ti", "tags": "111000111110010001101110010110011100010110000011001010110000011100100001212122111212211222111112212121112212111121222211221111222212112222221121111111111111111111111111", "positions_angstrom": [[3.43, 4.401, 12.294], [4.505, 4.501, 11.079], [5.58, 6.891, 9.526], [1.159, 3.825, 5.909], [6.919, 7.622, 5.925], [6.469, 1.469, 6.146], [10.268, 4.173, 9.866], [9.971, 4.662, 11.407], [7.162, 7.177, 14.269], [9.398, 0.422, 10.164], [8.035, 8.487, 11.85], [8.874, 3.632, 6.235], [10.361, 4.846, 8.41], [7.012, 2.409, 13.282], [3.841, 4.795, 5.713], [1.033, 4.197, 7.496], [7.846, 0.888, 6.824], [7.744, 0.712, 9.967], [4.77, 9.9, 9.856], [4.77, 3.497, 5.314], [7.276, 3.16, 11.869], [2.259, 2.067, 12.259], [3.043, 0.587, 15.617], [8.081, 8.376, 6.809], [1.217, 0.791, 8.146], [8.676, 3.936, 12.029], [1.856, 8.238, 7.327], [3.75, 7.423, 16.139], [0.35, 0.044, 9.405], [8.982, 2.022, 6.528], [10.392, 9.069, 8.779], [5.977, 4.077, 11.59], [3.929, 0.258, 10.959], [7.012, 6.474, 10.242], [2.26, 1.358, 7.043], [3.602, 4.779, 7.312], [3.718, 9.927, 8.537], [6.443, 10.21, 15.106], [2.317, 4.683, 5.121], [7.487, 2.112, 10.683], [2.13, 3.588, 12.873], [7.567, 8.204, 8.368], [1.594, 2.268, 5.895], [10.159, 4.002, 5.283], [4.715, 6.122, 5.392], [6.066, 3.047, 6.197], [4.557, 5.932, 10.353], [6.308, 10.422, 10.169], [0.318, 7.854, 7.802], [0.245, 6.421, 8.576], [4.992, 8.313, 9.999], [8.157, 9.908, 6.268], [1.349, 0.052, 10.704], [4.162, 3.597, 8.255], [0.771, 4.288, 12.301], [3.565, 10.035, 14.44], [7.372, 3.883, 5.673], [3.384, 2.216, 7.856], [7.768, 0.681, 8.409], [3.17, 9.232, 7.16], [5.41, 7.195, 6.401], [4.004, 3.568, 9.849], [9.603, 6.225, 11.366], [2.528, 0.54, 11.727], [5.585, 6.609, 7.916], [2.811, 0.039, 6.267], [3.515, 8.49, 14.93], [9.612, 7.793, 6.682], [8.996, 4.578, 7.557], [4.389, 8.449, 6.469], [5.712, 3.369, 7.769], [2.409, 6.425, 15.835], [4.203, 10.492, 23.45], [6.877, 5.134, 20.254], [5.675, 10.493, 22.066], [8.561, 10.349, 19.931], [2.91, 8.749, 23.823], [8.195, 6.991, 21.871], [6.095, 9.003, 16.168], [9.372, 1.655, 19.426], [8.119, 1.762, 17.632], [8.198, 3.492, 21.872], [9.542, 0.102, 17.224], [4.203, 3.492, 23.453], [6.787, 5.245, 22.357], [4.29, 9.196, 19.859], [1.845, 4.507, 16.347], [5.67, 6.993, 22.063], [0.104, 1.742, 23.874], [0.103, 8.744, 23.876], [5.706, 9.183, 18.361], [10.227, 7.724, 13.62], [10.026, 3.703, 19.668], [0.964, 9.359, 15.672], [4.221, 4.938, 19.848], [2.949, 10.493, 21.865], [5.351, 8.741, 23.879], [9.521, 8.625, 19.427], [9.455, 3.492, 23.454], [3.791, 8.134, 17.588], [1.536, 5.247, 22.351], [7.579, 8.139, 17.821], [0.252, 7.592, 17.504], [5.029, 2.867, 15.359], [1.54, 1.744, 22.35], [0.419, 6.996, 22.061], [7.037, 8.816, 20.258], [6.79, 1.742, 22.359], [3.258, 3.323, 17.376], [10.445, 5.312, 15.912], [5.817, 3.456, 19.774], [0.633, 6.953, 19.39], [5.675, 3.493, 22.066], [8.683, 3.687, 18.162], [1.539, 8.745, 22.349], [0.424, 10.494, 22.06], [0.101, 5.244, 23.876], [5.348, 5.244, 23.879], [4.546, 0.436, 17.919], [2.653, 3.707, 19.482], [9.453, 6.993, 23.453], [8.201, 10.486, 21.873], [6.181, 2.861, 17.822], [7.758, 5.883, 17.318], [1.783, 8.366, 20.178], [3.184, 0.395, 19.604], [2.947, 3.495, 21.869], [9.458, 10.49, 23.452], [8.161, 5.245, 23.827], [8.164, 1.745, 23.828], [0.458, 7.398, 15.39], [2.907, 5.249, 23.822], [2.317, 6.128, 18.511], [6.847, 1.875, 20.332], [6.788, 8.743, 22.356], [2.943, 7.002, 21.867], [0.422, 3.495, 22.061], [2.911, 1.746, 23.822], [4.2, 6.995, 23.451], [5.351, 1.742, 23.879], [3.735, 7.1, 19.597], [1.677, 1.95, 20.211], [8.161, 8.742, 23.829], [7.653, 6.872, 19.547], [0.874, 3.747, 18.12], [2.038, 3.701, 14.525], [8.615, 2.699, 15.895], [7.767, 9.914, 14.243], [9.291, 8.775, 17.416], [8.577, 7.558, 10.264], [5.096, 6.52, 16.009], [7.246, 0.116, 18.468], [4.683, 2.113, 16.962], [8.453, 8.292, 13.651], [6.68, 1.079, 15.997], [6.839, 2.908, 14.976], [7.357, 4.663, 15.187], [2.643, 10.168, 13.113], [5.646, 7.122, 18.971], [1.2, 0.538, 16.453], [4.135, 2.24, 19.686], [6.85, 7.066, 16.058], [8.992, 7.979, 15.763], [5.117, 10.433, 14.178], [9.441, 5.753, 19.597], [1.802, 0.065, 18.149], [1.198, 4.99, 20.331], [8.729, 4.592, 16.448]]}, "structure_after_r2SCAN": {"cell_angstrom": [10.5, 10.5, 29.0], "elements": "O Si Si Si O O O Si O O O Si Si O Si O Si Si Si O Si O O Si O O O Si Si O O O O O Si O O Si O O Si O O O O Si O O Si O O O O Si O Si O O O Si Si O O Si O O O O O O O O Hf O O Hf O O O O Hf O O Hf Hf O Hf O O O Hf O Hf O O O O O Hf O Hf O O O Hf O O Hf O O Hf Hf O O Hf O O O O Hf Hf O O O O Hf O Hf O O Hf O O O Hf O O O Hf O Hf O O Hf O O O O Ti Te O O Ti Ti O Ti O O O Te O Ti O O O O O Ti", "tags": "111000111110010001101110010110011100010110000011001010110000011100100001212122111212211222111112212121112212111121222211221111222212112222221121111111111111111111111111", "positions_angstrom": [[3.416, 4.374, 12.283], [4.494, 4.501, 11.082], [5.5, 6.879, 9.526], [1.159, 3.825, 5.909], [6.919, 7.622, 5.925], [6.469, 1.469, 6.146], [10.243, 4.193, 9.869], [9.91, 4.621, 11.42], [7.141, 6.946, 13.877], [9.388, 0.468, 10.154], [8.07, 8.536, 11.496], [8.874, 3.632, 6.235], [10.361, 4.846, 8.41], [6.914, 2.199, 13.071], [3.841, 4.795, 5.713], [1.033, 4.197, 7.496], [7.846, 0.888, 6.824], [7.73, 0.72, 9.955], [4.769, 9.909, 9.849], [4.77, 3.497, 5.314], [7.243, 3.124, 11.775], [2.2, 2.067, 12.129], [3.005, 0.428, 15.444], [8.081, 8.376, 6.809], [1.217, 0.791, 8.146], [8.696, 3.755, 12.048], [1.856, 8.238, 7.327], [3.667, 7.207, 15.75], [0.317, 0.056, 9.378], [8.982, 2.022, 6.528], [10.392, 9.069, 8.779], [5.983, 4.122, 11.598], [3.922, 0.291, 10.923], [6.927, 6.424, 10.197], [2.26, 1.358, 7.043], [3.602, 4.779, 7.312], [3.718, 9.927, 8.537], [6.393, 9.998, 14.79], [2.317, 4.683, 5.121], [7.414, 2.193, 10.494], [2.098, 3.556, 12.803], [7.567, 8.204, 8.368], [1.594, 2.268, 5.895], [10.159, 4.002, 5.283], [4.715, 6.122, 5.392], [6.066, 3.047, 6.197], [4.473, 5.939, 10.361], [6.304, 10.421, 10.169], [0.318, 7.854, 7.802], [0.245, 6.421, 8.576], [4.97, 8.316, 9.999], [8.157, 9.908, 6.268], [1.328, 0.017, 10.641], [4.162, 3.597, 8.255], [0.756, 4.33, 12.277], [3.51, 9.916, 14.225], [7.372, 3.883, 5.673], [3.384, 2.216, 7.856], [7.768, 0.681, 8.409], [3.17, 9.232, 7.16], [5.41, 7.195, 6.401], [4.035, 3.557, 9.849], [9.363, 6.128, 11.445], [2.489, 0.544, 11.629], [5.585, 6.609, 7.916], [2.811, 0.039, 6.267], [3.47, 8.354, 14.628], [9.612, 7.793, 6.682], [8.996, 4.578, 7.557], [4.389, 8.449, 6.469], [5.712, 3.369, 7.769], [2.32, 6.267, 15.426], [4.113, 10.226, 23.091], [6.769, 4.866, 19.9], [5.585, 10.227, 21.706], [8.502, 10.06, 19.584], [2.82, 8.483, 23.463], [8.105, 6.725, 21.512], [6.046, 8.762, 15.814], [9.28, 1.383, 19.115], [7.969, 1.535, 17.349], [8.108, 3.226, 21.513], [9.481, -0.129, 16.905], [4.113, 3.226, 23.094], [6.697, 4.979, 21.997], [4.194, 8.886, 19.518], [1.732, 4.404, 16.233], [5.58, 6.727, 21.704], [0.014, 1.476, 23.514], [0.013, 8.477, 23.516], [5.633, 8.919, 18.031], [10.226, 7.702, 13.305], [9.876, 3.428, 19.377], [0.91, 9.144, 15.397], [4.092, 4.684, 19.484], [2.86, 10.227, 21.505], [5.261, 8.475, 23.519], [9.455, 8.338, 19.088], [9.365, 3.226, 23.094], [3.68, 7.829, 17.244], [1.446, 4.981, 21.992], [7.503, 7.898, 17.478], [0.162, 7.357, 17.146], [4.885, 2.589, 15.052], [1.45, 1.478, 21.99], [0.329, 6.73, 21.701], [6.958, 8.542, 19.901], [6.7, 1.476, 21.999], [3.114, 3.026, 17.121], [10.343, 5.118, 15.649], [5.709, 3.19, 19.407], [0.512, 6.67, 19.007], [5.585, 3.227, 21.707], [8.5, 3.451, 17.913], [1.449, 8.479, 21.989], [0.334, 10.228, 21.7], [0.011, 4.978, 23.516], [5.258, 4.978, 23.52], [4.484, 0.156, 17.639], [2.535, 3.406, 19.186], [9.363, 6.727, 23.093], [8.111, 10.22, 21.513], [6.029, 2.59, 17.462], [7.666, 5.667, 17.017], [1.71, 8.024, 19.773], [3.118, 0.104, 19.278], [2.858, 3.229, 21.51], [9.368, 10.224, 23.093], [8.071, 4.979, 23.467], [8.074, 1.479, 23.468], [0.403, 7.194, 15.04], [2.818, 4.983, 23.463], [2.183, 5.721, 18.011], [6.759, 1.632, 19.96], [6.698, 8.477, 21.997], [2.853, 6.736, 21.507], [0.332, 3.229, 21.701], [2.821, 1.48, 23.462], [4.11, 6.728, 23.092], [5.261, 1.476, 23.519], [3.638, 6.796, 19.168], [1.584, 1.655, 19.885], [8.071, 8.476, 23.47], [7.552, 6.589, 19.177], [0.705, 3.44, 17.838], [2.004, 3.557, 14.435], [8.51, 2.497, 15.636], [7.713, 9.706, 13.922], [9.198, 8.529, 17.06], [8.538, 7.396, 10.071], [5.025, 6.322, 15.599], [7.177, -0.161, 18.139], [4.478, 1.832, 16.626], [8.423, 8.117, 13.298], [6.64, 0.837, 15.702], [6.704, 2.7, 14.751], [7.244, 4.46, 14.93], [2.526, 10.128, 12.973], [5.551, 6.852, 18.608], [1.071, 0.315, 16.182], [4.044, 1.962, 19.391], [6.795, 6.828, 15.658], [8.907, 7.735, 15.413], [5.056, 10.285, 13.905], [9.341, 5.494, 19.268], [1.704, -0.177, 17.852], [1.11, 4.752, 19.979], [8.64, 4.362, 16.171]]}, "run_times": ["melt and quench of 2 cells with the learned potential PET-MAD, 64 runs (168 atoms): 2,744 to 5,994 s each on 4 vCPUs (AMD EPYC, Intel Xeon).", "r²SCAN relaxation, 128 runs (168 atoms): 97 to 1,153 s each on 16 vCPUs (AMD EPYC, Intel Xeon).", "HSE06 single point, 4 runs (168 atoms): 422 to 689 s each on 16 vCPUs (AMD EPYC, Intel Xeon)."]}